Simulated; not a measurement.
{"property": "formation energy and charge levels of a defect in a 2D semiconductor or insulator", "host": "monolayer ZrSe₂ (1T)", "formula": "ZrSe2", "defect": "a vacancy on a site of Se", "symbol": "v_Se", "series": ["Atoms on a site of Se, in monolayer ZrSe₂, with what is put in changing", "Monolayers with a vacancy on the site of an anion, with the host changing"], "method": "Plane-wave PAW DFT in our DFT code, on a free-standing monolayer that repeats only in its plane, with no symmetry and no vibrations. r²SCAN+rVV10 made 52 rough relaxations in a cell of 36 sites at one k-point, from different sites, remade bonds, random moves and net spins, and from the lowest neutral shapes among 120 relaxations in the learned potential PET-MAD and in another. r²SCAN+rVV10 relaxed the lowest few at each charge in the main cell of 108 sites at Γ, and HSE06, which has no dispersion here, relaxed the lowest few of those, and each charge's shape at the next. r²SCAN+rVV10 also tried HSE06's lowest. rev-vdW-DF2 relaxed only r²SCAN+rVV10's lowest, or failing that HSE06's. Each of these three functionals has its own lattice, which is held. Forces were brought under 0.025 eV/Å. The charges from −2 to +2 were tried. The screened hybrid is a single point on HSE06's structure. It is r²SCAN with a share of exact exchange that follows the sheet's calculated screening, from 7% at short range to 100% at long range. Spin–orbit coupling is only in the values that name it, which are single points with any moment along the normal. Each listed charge's lowest state in the main cell was tested by our DFT code's search for lower electronic states. A charged cell is corrected to a lone defect by our own form of the dielectric-slab correction (after Komsa and others, Phys. Rev. X 4, 031044), with r²SCAN+rVV10's static polarisabilities and the far atoms' potentials.", "lab_check_and_known_error": "This kind missed its lab check for levels, sites and ionisation energies, and passed it for the type of doping. The levels were measured by tunnelling in Mo and W dichalcogenides on substrates, while these sheets are free, and are themselves uncertain by 0.1 to 0.35 eV. With spin–orbit shifts added, HSE06's one-electron levels missed 21 measured depths by 0.30 eV on average (14% of the gap, against a mark of 10%), mostly by being shallower, and ordered 87% of clearly different pairs rightly. Its charge transition levels missed 12 by 0.29 eV (15%), the screened hybrid's by 0.27 (14%), and both ordered only 55% rightly. HSE06 had the measured type of doping in 24 of 26 cases, and the site, shape or spin in 10 of 14, some of them measured on thicker crystals, and two hosts' ionisation energies missed by 3% on average. Before doubtful measurements were set aside those were 25 of 29, 10 of 15 and, for three hosts, 6%. No formation energy was checked against a measurement. In r²SCAN+rVV10, and mostly in Mo and W dichalcogenides, a cell about twice as large moved formation energies and levels by 0.02 eV on average (under 1% of the mean energy or gap), though a shallow carrier's can move by 0.2. In that functional VASP repeated 49 formation energies to 0.02 eV on average (0.7% of their mean size), and 99 levels to under 0.01 eV (0.3% of the gap). In 59 cases from across this kind, a search with three times the starts found an HSE06 state that was over 0.1 eV lower (4% of a typical gap) at 10 of 195 charges, by up to 0.85 eV, though at none in a Mo or W dichalcogenide.", "definitions": "A defect counts as named while its guests stay near their sites and no other atom leaves its own by most of a bond. Other defects of the same atoms, such as swaps, weren't searched in full. Charge transition levels are thermodynamic, between the lowest shapes and spins found at each charge, and include the weakly screened energy of charging a sheet in vacuum. Of the band gaps, only the screened hybrid's and G₀W₀'s have that energy too, so a level just beyond another method's edge (a negative depth) can be inside a free sheet's gap. The screened hybrid's depths can be a few tenths of an eV too large, as its gap is mostly wider than G₀W₀'s and lacks spin–orbit coupling. A substrate or a dielectric would narrow the gap, and make donors and acceptors shallower. A carrier spreads over the cell if its mean weight on the outer half of the atoms is over 60% of that on all. A charge that is only such a carrier isn't counted, and a method that doesn't hold a charge has no value for its levels. A defect that is positive at mid-gap acts as a donor, and one that is negative as an acceptor, while a neutral one may still be a deep trap. There two charges are given where a level lies within 0.1 eV, and a neutral defect's spread carrier counts as given up. The screening length is 2π times the in-plane polarisability. One-electron levels are Kohn–Sham eigenvalues above that method's valence band, aligned by the far atoms with no charge correction. They're among the ten bands on either side of the last filled one, less those that spread over the cell. Without spin or spin–orbit coupling each holds two electrons. HSE06's solid reservoirs have r²SCAN+rVV10's cells, which are scaled to its own minimum unless they hold layers, chains or molecules. In a limit that is rich in one of the host's elements, the monolayer sets the other's, and no further compound is considered. A method in which the monolayer is unstable against its elements has no such limits. Heights count from the bent sheet, and nearest atoms are in Å from the defect's middle, with z along the normal. Moments are Hirshfeld's. A small v is a vacancy.", "notes": ["v_Se(0) has a spin that may depend on the cell and its k-point, since carriers spread over the cell.", "At the charge -1, r²SCAN+rVV10 didn't hold a further electron at the defect.", "At the charge -2, r²SCAN+rVV10 didn't hold a further electron at the defect."], "host_values": {"lattice_constants_Å": {"HSE06": [3.792], "r²SCAN+rVV10": [3.793], "rev-vdW-DF2": [3.777]}, "bonds_in_HSE06_Å": {"Zr–Se": [2.69]}, "band_gap_eV": {"HSE06": 1.21, "screened hybrid": 1.82, "r²SCAN+rVV10": 0.84, "rev-vdW-DF2": 0.46, "r²SCAN+rVV10 with spin–orbit coupling": 0.69, "G₀W₀ from r²SCAN, on HSE06's structure": 1.74}, "valence_band_from_the_vacuum_eV": {"HSE06": -6.18, "screened hybrid": -6.5, "r²SCAN+rVV10": -5.99, "rev-vdW-DF2": -5.76, "r²SCAN+rVV10 with spin–orbit coupling": -5.83}, "static_screening_length_in_r²SCAN+rVV10_Å": 169.1, "carriers_trapped_by_the_perfect_sheet": {"about": "In the same cells and methods, the sheet with no defect was searched for a pair of holes or of electrons that traps itself, from joined atoms and broken bonds, and in HSE06 for a single carrier, from a few distortions. A positive depth means that they are lower trapped than in the band, and a negative one that the state is metastable. No barrier to trapping was calculated, and none of this was checked against a measurement.", "states": [{"carriers": "two holes", "structure_in_HSE06": "Of the host's atoms, these have drawn together: Se–Se from 3.79 to 2.39 Å. Of the host's atoms, these have drawn apart: Se–Zr from 2.69 to 3.69 Å (×2). The sheet bends by 0.3 Å across the cell.", "transition": "(+2/0)", "above_the_valence_band_eV": {"HSE06": -0.48, "screened hybrid": -0.25, "r²SCAN+rVV10": -0.73}}]}, "formation_energy_eV_per_formula_unit": {"HSE06": -4.71, "r²SCAN+rVV10": -4.49, "rev-vdW-DF2": -3.9}}, "formation_energy_when_neutral_eV": {"caution": "Some of these results are doubtful; see the notes after them.", "from solid Se (P3_121)": {"HSE06": 2.89, "r²SCAN+rVV10": 2.8, "rev-vdW-DF2": 2.2}, "Zr-rich": {"HSE06": 0.54, "r²SCAN+rVV10": 0.55, "rev-vdW-DF2": 0.25}, "Se-rich": {"HSE06": 2.89, "r²SCAN+rVV10": 2.8, "rev-vdW-DF2": 2.2}, "notes_on_the_results": {"caution": ["A carrier spreads over the cell, so this value depends on the cell's size. In r²SCAN+rVV10 it moves by +0.31 eV from Γ to the zone's boundary."]}}, "charge_with_the_Fermi_level_at_mid_gap": {"HSE06": "+2", "screened hybrid": "+2", "r²SCAN+rVV10": "+2 or +1", "rev-vdW-DF2": "+1"}, "charges_stable_within_the_gap": {"HSE06": [2, 1, 0], "screened hybrid": [2, 1, 0]}, "charge_transition_levels": [{"transition": "(+2/+1)", "caution": "Some of these results are doubtful; see the notes after them.", "from_the_vacuum_eV": {"HSE06": -5.41, "screened hybrid": -5.43, "r²SCAN+rVV10": -5.55, "rev-vdW-DF2": -5.7, "r²SCAN+rVV10 with spin–orbit coupling": -5.55}, "above_the_valence_band_eV": {"HSE06": 0.77, "screened hybrid": 1.06, "r²SCAN+rVV10": 0.44, "rev-vdW-DF2": 0.06, "r²SCAN+rVV10 with spin–orbit coupling": 0.29}, "below_the_conduction_band_eV": {"HSE06": 0.44, "screened hybrid": 0.76, "r²SCAN+rVV10": 0.4, "rev-vdW-DF2": 0.4, "r²SCAN+rVV10 with spin–orbit coupling": 0.4}, "notes_on_the_results": {"caution": ["A carrier spreads over the cell, so this is a shallow, band-like level whose depth is mostly set by the cell's size, above all in the screened hybrid. In r²SCAN+rVV10 it moves by +0.07 eV from Γ to the zone's boundary."]}}, {"transition": "(+1/0)", "caution": "Some of these results are doubtful; see the notes after them.", "from_the_vacuum_eV": {"HSE06": -5.16, "screened hybrid": -5.18, "r²SCAN+rVV10": -5.3, "rev-vdW-DF2": -5.45, "r²SCAN+rVV10 with spin–orbit coupling": -5.29}, "above_the_valence_band_eV": {"HSE06": 1.02, "screened hybrid": 1.32, "r²SCAN+rVV10": 0.69, "rev-vdW-DF2": 0.31, "r²SCAN+rVV10 with spin–orbit coupling": 0.54}, "below_the_conduction_band_eV": {"HSE06": 0.19, "screened hybrid": 0.51, "r²SCAN+rVV10": 0.15, "rev-vdW-DF2": 0.15, "r²SCAN+rVV10 with spin–orbit coupling": 0.15}, "notes_on_the_results": {"caution": ["A carrier spreads over the cell, so this is a shallow, band-like level whose depth is mostly set by the cell's size, above all in the screened hybrid. In r²SCAN+rVV10 it moves by +0.08 eV from Γ to the zone's boundary."]}}], "agreement_of_the_methods": "HSE06, r²SCAN+rVV10 and rev-vdW-DF2 agree on the sign of the formation energy from the elements, and span 0.69 eV, or 24% of the largest. HSE06, screened hybrid, r²SCAN+rVV10 and rev-vdW-DF2 disagree on its charge at mid-gap, though a level lies close to there. From the vacuum, the 4 functionals' (+2/+1) levels span 0.29 eV, or 24% of HSE06's gap. From the vacuum, the 4 functionals' (+1/0) levels span 0.29 eV, or 24% of HSE06's gap.", "states": [{"charge": 2, "method": "HSE06", "net_spin_μB": 0, "structure": "A site of Se is empty, and around it Zr–Zr is 4.38 Å, against 3.79 Å in the perfect sheet. The sheet bends by 0.3 Å across the cell.", "one_electron_levels_in_the_gap_eV": {"HSE06": [], "r²SCAN+rVV10 with spin–orbit coupling": []}, "charge_correction_eV": 1.62, "nearest_atoms": ["Zr -2.19 1.27 -0.49", "Zr 0.00 -2.53 -0.49", "Zr 2.19 1.27 -0.49", "Se -1.79 -3.21 1.31", "Se 1.80 -3.21 1.31", "Se -3.68 0.05 1.31", "Se -1.88 3.16 1.31", "Se 3.68 0.05 1.31", "Se 1.88 3.16 1.31", "Se -1.85 -1.06 -1.73", "Se 1.85 -1.06 -1.74", "Se 0.00 2.14 -1.73"]}, {"charge": 1, "method": "HSE06", "net_spin_μB": 1, "structure": "A site of Se is empty, and around it Zr–Zr is 4.39 Å, against 3.79 Å in the perfect sheet. The sheet bends by 0.2 Å across the cell.", "electrons_spread_over_the_cell": 1, "one_electron_levels_in_the_gap_eV": {"HSE06": [], "r²SCAN+rVV10 with spin–orbit coupling": []}, "charge_correction_eV": 0.44, "nearest_atoms": ["Zr 2.20 1.27 -0.45", "Zr -2.20 1.27 -0.46", "Zr 0.00 -2.54 -0.47", "Se -1.89 3.17 1.33", "Se -3.69 0.05 1.33", "Se 1.89 3.17 1.34", "Se -1.80 -3.22 1.33", "Se 1.80 -3.22 1.33", "Se 3.69 0.05 1.34", "Se 0.00 2.13 -1.70", "Se 1.85 -1.07 -1.70", "Se -1.85 -1.07 -1.71"]}, {"charge": 0, "method": "HSE06", "net_spin_μB": 0, "structure": "A site of Se is empty, and around it Zr–Zr is 4.40 Å, against 3.79 Å in the perfect sheet. The sheet bends by 0.2 Å across the cell.", "electrons_spread_over_the_cell": 2, "one_electron_levels_in_the_gap_eV": {"HSE06": [], "r²SCAN+rVV10 with spin–orbit coupling": []}, "nearest_atoms": ["Zr 2.20 1.27 -0.43", "Zr -2.20 1.27 -0.44", "Zr 0.00 -2.54 -0.44", "Se -1.89 3.18 1.34", "Se -3.70 0.05 1.34", "Se 1.89 3.18 1.36", "Se -1.80 -3.23 1.34", "Se 1.80 -3.23 1.35", "Se 3.70 0.05 1.36", "Se 1.85 -1.06 -1.67", "Se 0.01 2.13 -1.68", "Se -1.84 -1.07 -1.68"]}], "run_times": ["r²SCAN+rVV10 single point in our DFT code (36 atoms): 15 s on 4 vCPUs (AMD EPYC).", "r²SCAN+rVV10 rough relaxations of the search, up to eight in turn, in our DFT code, 12 runs (35 atoms): 27 to 819 s each on 4 vCPUs (AMD EPYC, Intel Xeon).", "relaxations with a learned potential, and not DFT (35 atoms): 3 s on one shared H100.", "relaxations with the learned potential PET-MAD, and not DFT (35 atoms): 49 s on 16 vCPUs (Intel Xeon).", "r²SCAN+rVV10 single point in our DFT code, 5 runs (107 to 108 atoms): 42 to 166 s each on 16 vCPUs (AMD EPYC).", "r²SCAN+rVV10 relaxation in our DFT code, 5 runs (107 atoms): 139 to 274 s each on 16 vCPUs (AMD EPYC, Intel Xeon).", "HSE06 single point in our DFT code (108 atoms): 16 s on one H200.", "HSE06 relaxation in our DFT code, 3 runs (107 atoms): 14 to 17 s each on one H200.", "HSE06 search for a lower electronic state in our DFT code, 3 runs (107 atoms): 35 to 95 s each on one H200.", "r²SCAN+rVV10 search for a lower electronic state in our DFT code, 3 runs (107 atoms): 286 to 1,096 s each on 16 vCPUs (AMD EPYC).", "screened hybrid single point in our DFT code (108 atoms): 32 s on one H200.", "screened hybrid single point with a search for a lower electronic state in our DFT code, 3 runs (107 atoms): 48 to 126 s each on one H200.", "rev-vdW-DF2 single point in our DFT code (108 atoms): 57 s on 16 vCPUs (AMD EPYC).", "rev-vdW-DF2 relaxation with a search for a lower electronic state in our DFT code, 3 runs (107 atoms): 76 to 275 s each on 16 vCPUs (AMD EPYC).", "r²SCAN+rVV10 spin–orbit single point in our DFT code (108 atoms): 15 s on one H200.", "r²SCAN+rVV10 spin–orbit single point with a search for a lower electronic state in our DFT code, 3 runs (107 atoms): 24 to 40 s each on one H200."]}